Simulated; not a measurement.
{"formula": "RbI", "space_group": "Fm-3m", "property": "sound speeds, the Debye temperature, and rough estimates of the thermal conductivity", "method": {"name": "Christoffel's equation for sound, starting from the crystal as relaxed in rev-vdW-DF2", "program": "VASP 6.6.1", "run_in": "rev-vdW-DF2", "by_quantity": ["Debye temperature, longitudinal speed of sound, transverse speed of sound: rev-vdW-DF2, from the elastic constants"], "in_general": "The elastic constants, from strained cells in the ground state's own method, give the speeds and the Debye temperature. Cahill's model gives the conductivity of a glass, and Slack's formula a rough one for the crystal, with no scattering calculated and the anharmonicity guessed from Poisson's ratio. In our test on 51 measured crystals, with r²SCAN's elastic constants, Slack's was typically off by a factor of 2.6, either way. The ground state's own program gives the stresses. Our own scripts fit the elastic constants to them, and apply the published formulas."}, "values": {"longitudinal_sound_speed_of_a_polycrystal_in_km/s": 2.32, "shear_sound_speed_of_a_polycrystal_in_km/s": 1.26, "Debye_mean_of_the_sound_speeds_in_km/s": 1.29, "highest_sound_speed_in_any_direction_in_km/s": 2.94, "lowest_sound_speed_in_any_direction_in_km/s": 0.86, "acoustic_impedance_of_a_polycrystal_in_MRayl": 8.3, "Debye_temperature_from_the_elastic_constants_in_K": 105, "least_lattice_thermal_conductivity_at_300_K_by_Cahill's_model_in_W/(m_K)": 0.2, "lattice_thermal_conductivity_at_300_K_by_Slack's_formula_in_W/(m_K)": 1.0}, "structure": {"cell": {"a": 7.319}, "sites": [["Rb", "4a", 0, 0, 0], ["I", "4b", 0.5, 0.5, 0.5]], "relaxed_in": "rev-vdW-DF2", "starting_structure": "a measured one from the Crystallography Open Database"}, "notes_on_the_results": {"notes": ["Sound, from the elastic constants by VASP's rev-vdW-DF2: in a polycrystal 2.32 km/s lengthwise and 1.26 in shear, from a bulk modulus of 11.7 GPa, a shear modulus of 5.7 GPa and a density of 3.60 g/cm³. Its acoustic impedance is 8.3 MRayl.", "The three waves' speeds in km/s are 2.94, 0.86 and 0.86 along a. Over all directions they range from 0.86 to 2.94.", "Debye temperature: 105 K, from a mean speed of 1.29 km/s, which is over the single crystal's directions and weights the slowest waves most.", "Cahill's model gives 0.20 W/(m K) at 300 K for the conductivity that its lattice would have as a glass, which is roughly the least that it could have.", "Slack's formula gives 0.99 W/(m K) at 300 K, for 2 atoms in the primitive cell and a Grüneisen parameter of 1.72, which is only guessed from Poisson's ratio, 0.29. No scattering of phonons was calculated."]}, "run_times": {"this_calculation": ["The learned potential PET-OMat, finite-difference Hessian to precondition DFT's relaxation, 2 runs (2 atoms): 1 s each on 4 vCPUs (AMD EPYC).", "VASP, rev-vdW-DF2 relaxation in a fixed cell for the elastic constants, 2 runs (2 atoms, 6×6×6 k-mesh, 1 step): 23 to 24 s each on 16 vCPUs (AMD EPYC).", "Together these used 13 vCPU-minutes."]}}